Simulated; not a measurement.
{"formula": "KNaTiS3", "space_group": "Cmcm", "property": "refractive index and optical absorption", "method": {"name": "r²SCAN+rVV10 by independent particles, moved to HSE06's gap, without excitons, local fields, phonons or spin–orbit coupling", "program": "dft", "known_error": "In our tests on 54 crystals with direct gaps over 1.2 eV, it missed the refractive index measured below the gap by 3% on average, while Abbe numbers were about a quarter too high, and absorption near the edge was often only half the measured."}, "notes": ["The onsets share the error of HSE06's gap. In our tests on 150 semiconductors to which it gave 1 to 4 eV, HSE06 missed the measured gap by 0.3 eV on average, and was up to about 1 eV too narrow in ionic ones.", "The remaining notes are on the crystal's structure and ground state.", "The gap in r²SCAN+rVV10 is typically 20 to 30% too narrow, by our tests."], "structure": {"cell": {"a": 7.067, "b": 13.02, "c": 6.606}, "sites": [["K", "4c", 0, 0.2385, 0.25], ["Na", "4c", 0, 0.5713, 0.25], ["Ti", "4c", 0, 0.9451, 0.25], ["S", "4c", 0, 0.7757, 0.25], ["S", "8e", 0.2237, 0, 0]], "relaxed_in": "r²SCAN+rVV10", "starting_structure": "a calculated one, made by putting other elements into a structure from the Materials Project or the Crystallography Open Database and relaxing it with the learned potential PET-OMat"}, "values": {"refractive_index_at_long_wavelengths": 2.23, "electronic_permittivity": 4.97, "refractive_index_at_589_nm": 2.48, "refractive_index_at_589_nm_by_polarisation": {"along a": 2.31, "along b": 2.35, "along c": 2.76}, "birefringence_at_long_wavelengths": 0.231, "birefringence_at_589_nm": 0.444, "abbe_number": null, "onset_of_direct_absorption_at_1_per_μm_eV": 2.43, "onset_above_band_gap_eV": 0.19, "onset_of_direct_absorption_at_10_per_μm_eV": 2.68, "direct_absorption_at_589_nm_per_μm": 0, "efficiency_of_an_ideal_solar_cell_0.5_μm_thick_by_direct_absorption_percent": 13.1}, "ground_state": {"method": "r²SCAN+rVV10", "program": "dft", "energy_above_hull_meV_per_atom": 39, "magnetic_order": "none"}, "notes_on_the_results": {"notes": ["Every transition is moved up by 0.72 eV, which makes the least direct gap 2.30 eV, as in HSE06. The band gap in HSE06 is 2.24 eV, and without phonons nothing is absorbed between the two.", "The transition across r²SCAN+rVV10's least direct gap, at Γ, is forbidden or nearly so: its Kane energy 2|p|²/m is under 0.01 eV. The first transition at that point whose mean Kane energy is 1 eV or more lies 2.37 eV higher.", "Some polarisation reaches 1 per μm at 2.41 eV, and at 3.18 eV all of them do, a spread of 0.77 eV. By axis, it is first reached at 2.64 eV along a, 3.18 eV along b and 2.41 eV along c.", "Up to 9 eV, the mean ε₂, smoothed by 0.1 eV, has 5 peaks, of which the lowest in energy and the most prominent are 2.9 at 2.8 eV, 7.2 at 3.9 eV, 6.1 at 5.5 eV and 4.0 at 7.3 eV.", "The mean index rises by 0.3512 from 656 to 486 nm, for an Abbe number of 4.2, which doesn't count, since the crystal absorbs at or near those wavelengths.", "Sunlight (AM1.5G) offers 10.0 mA/cm² above the band gap of 2.24 eV, of which a film 500 nm thick on a mirror, with no reflection at its front, absorbs 7.3 by direct transitions. With only the radiative loss of a perfect absorber with that gap, a film's efficiency would be 13.1%."]}, "run_times": {"this_property": ["HSE06 single point with band energies (12 atoms, 36 k-points, bands at 4 k-points): 26 s on 16 vCPUs (Intel Xeon).", "r²SCAN+rVV10 single point with independent-particle optics (12 atoms, 72 k-points, 36-point k-mesh for the optics, 114 bands, k·p interpolation between the k-points): 89 s on 4 vCPUs (Intel Xeon).", "r²SCAN+rVV10 single point with independent-particle optics (12 atoms, 72 k-points, 1 k-point for the optics, 32 empty bands): 43 s on 4 vCPUs (Intel Xeon).", "Together these used 16 vCPU-minutes."]}}